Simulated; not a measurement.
{"formula": "K2AgYbCl6", "space_group": "R-3m", "property": "relaxed structure and formation energy", "method": {"name": "r²SCAN+rVV10", "program": "dft", "known_error": "On compounds with a large volume per atom in our tests, it missed measured formation enthalpies by 0.06 eV per atom and volumes by 1.7% on average. Its competing phases and elements may have used any of our builds. Put on one zero, their energies agreed within 0.13 meV per atom in nine of ten, but about one magnetic run in fifty ended in another state."}, "notes": ["A learned potential took the relaxation's first steps, and DFT finished it. No distortion of lower symmetry was looked for, except any that an order of spins or orbitals brings, so the crystal may be unstable against one.", "The values with spin–orbit coupling rest on a further run, with no atom moved and the spins started along c. All the others leave it out.", "The hull is built from a list of measured and predicted phases of these elements, in the same method. Most of those were relaxed by a learned potential and then loosely by DFT, which in a few left the potential's cell as it was.", "In our tests the cohesive energies of 22 transition metals missed by 0.4 eV per atom on average, and a compound carries its elements' errors in proportion.", "The formation energy is relative to bcc K, fcc Ag, fcc Yb and Cl₂ molecules.", "r²SCAN binds trivalent Yb too weakly, by about 0.6 eV for each Yb atom beyond its usual error, and divalent YbCl₂ by 0.4, in our tests against measurement. It also puts Yb's filled 4f levels too high, which narrows the gap of a compound of divalent Yb or closes it.", "Its gap is called direct or indirect in the zone of the magnetic cell, which is twice as large as the crystal's primitive cell and folds its bands.", "Beside the open 4f shell of trivalent Ce, Eu or Yb, the gap in r²SCAN+rVV10 usually opens at the 4f levels, and was 4 to 8 times too narrow in our tests on five oxides.", "r²SCAN+rVV10 can choose the wrong magnetic order, or give one to a crystal that really has none."], "caution": "Some of these results are doubtful; see the notes after them.", "values": {"formation_energy_eV_per_atom": -2.017, "energy_above_hull_meV_per_atom": 53, "cohesive_energy_eV_per_atom": 3.53, "band_gap_eV": 0.15, "gap_is_direct": true, "least_direct_gap_eV": 0.15, "density_g_per_cm3": 3.35, "volume_Å3_per_atom": 28.31, "magnetic_order": "antiferromagnetic", "kind_of_order_is_decided_in_this_method": true, "net_moment_μB_per_formula_unit": 0.0, "formation_energy_with_spin_orbit_eV_per_atom": -2.026, "band_gap_with_spin_orbit_eV": 0.15, "dimensions_of_bonding": 3, "is_polar": false, "nearest_neighbours_Å": {"Yb–Cl": 2.58, "Ag–Cl": 2.64, "K–Cl": 3.5}, "neighbours": {"K": "12 Cl (3 at 3.50, 6 at 3.69 and 3 at 3.86 Å) [KCl₁₂ cuboctahedron]", "Ag": "6 Cl at 2.64 Å [AgCl₆ octahedron]", "Yb": "6 Cl at 2.58 Å [YbCl₆ octahedron]", "Cl": "1 Yb at 2.58 Å, 1 Ag at 2.64 Å and 4 K (1 at 3.50, 2 at 3.69 and 1 at 3.86 Å)"}, "lowest_mixture_of_other_formulas": [{"formula": "K2YbCl5", "space_group": "Pnma", "share_of_atoms": 0.8, "formation_energy_eV_per_atom": -2.419, "structure_is_by_analogy": true}, {"formula": "AgCl", "space_group": "Fm-3m", "share_of_atoms": 0.2, "formation_energy_eV_per_atom": -0.673, "structure_is_from": "the Materials Project"}], "energy_above_that_mixture_meV_per_atom": 53}, "structure": {"cell": {"a": 7.379, "c": 18.011}, "sites": [["K", "6c", 0, 0, 0.2407], ["Ag", "3a", 0, 0, 0], ["Yb", "3b", 0, 0, 0.5], ["Cl", "18h", 0.1666, 0.8334, 0.5805]], "relaxed_in": "r²SCAN+rVV10", "before_relaxation": {"source": "a guess, made by putting other elements into another crystal's structure, and relaxing or resizing it with learned potentials", "space_group": "Fm-3m", "cell": {"a": 10.475}, "sites": [["K", "8c", 0.25, 0.25, 0.25], ["Ag", "4a", 0, 0, 0], ["Yb", "4b", 0.5, 0.5, 0.5], ["Cl", "24e", 0.253, 0, 0]]}}, "notes_on_the_results": {"notes": ["The crystal's relaxation began in space group Fm-3m with 10 atoms in the primitive cell, and didn't keep that symmetry.", "Through its 6 Cl, Ag shares corners with 6 Yb. Through its 6 Cl, Yb shares corners with 6 Ag. That count leaves out K.", "Another structure of this formula, one built by analogy with a form of K₂AgLuCl₆, in space group Fm-3m, lies 1 meV per atom above the crystal, which counts as a tie, and has nearly the same volume.", "The starting structure's symmetry leaves electrons in a partly filled degenerate level, so strains that split it were tried too, and led to this state.", "Spin–orbit coupling, which the search of orders leaves out, splits an f shell's levels by itself, so the real crystal may gain nothing by distorting.", "Spin–orbit coupling changes the gap by at most a third, and on average narrows the direct gaps by under a third of the least one, so the bands are taken not to be inverted by it."]}, "run_times": {"relaxation_and_ground_state": ["The learned potential PET-MAD, first guess at the structure, which DFT may not use (10 atoms): 20 s on 4 vCPUs (Intel Xeon).", "r²SCAN+rVV10 single point, 6 runs (spin-polarised): from 28 s (10 atoms, 4×4×4 k-mesh, light settings) to 64 s (10 atoms, 3×3×3 k-mesh) on 4 vCPUs (Intel Xeon), summing to 4.2 min.", "r²SCAN+rVV10 single point (20 atoms, 32 k-points, spin-polarised, light settings): 25 s on 16 vCPUs (Intel Xeon).", "r²SCAN+rVV10 relaxation, 4 runs (spin-polarised): from 38 s (10 atoms, 7×7×7 k-mesh, 2 steps) to 3.0 min (20 atoms, 64 k-points, 7 steps) on 16 vCPUs (Intel Xeon), summing to 6.3 min.", "r²SCAN+rVV10 single point, 3 runs (10 atoms, 4×4×4 k-mesh, light settings): from 7 s to 23 s (spin-polarised) on 4 vCPUs (Intel Xeon), summing to 45 s.", "r²SCAN+rVV10 single point, 4 runs (20 atoms, spin-polarised): from 11 s to 21 s (both of those: 32 k-points, light settings) on 16 vCPUs (Intel Xeon), summing to 68 s.", "r²SCAN+rVV10 relaxation, 2 runs (10 atoms, spin-polarised): 23 s (5×5×5 k-mesh, 7 steps) and 25 s (7×7×7 k-mesh, 2 steps) on 16 vCPUs (Intel Xeon).", "r²SCAN+rVV10 single point with band energies, 3 runs (20 atoms, spin-polarised): from 15 s (25 k-points, bands at 8 k-points) to 27 s (64 k-points, bands at 14 k-points) on 16 vCPUs (Intel Xeon), summing to 68 s.", "r²SCAN+rVV10+SOC single point with band energies, 2 runs (20 atoms, 25 k-points): 3.5 min (bands at 8 k-points) and 27 min (with a search for the band edges over many further k-points) on 16 vCPUs (Intel Xeon).", "Together these used 11 vCPU-hours."]}}